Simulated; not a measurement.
{"formula": "C14H19NO4S", "space_group": "P2_1", "property": "relaxed structure and formation energy", "method": {"name": "r²SCAN+rVV10", "program": "dft", "known_error": "On molecular and organic crystals with hydrogen in our tests, none with a Hubbard U, it put 14 formation energies 0.1 eV per atom below their measured enthalpies, and made volumes 5% too small, on average. Its competing phases and elements may have used any of our builds. Put on one zero, their energies agreed within 0.13 meV per atom in nine of ten, but about one magnetic run in fifty ended in another state."}, "notes": ["The hull is built from a list of measured and predicted phases of these elements, in the same method. Most of those were relaxed by a learned potential and then loosely by DFT, which in a few left the potential's cell as it was.", "The formation energy leaves out zero-point energy, which matters with so much hydrogen, and in our tests those of compounds rich in N–H bonds lay 0.06 to 0.19 eV per atom below their measured enthalpies.", "The cohesive energy is relative to free atoms, and not to free molecules.", "An organic compound can lie far above the hull and still keep, since its bonds change only over high barriers.", "The groups are judged by their atoms' distances, and leave out bonds to metals.", "A label such as C1 counts that element's sites, in the structure's order.", "The formation energy is relative to graphite, H₂ molecules, O₂ molecules, N₂ molecules and orthorhombic S₈.", "Our list of phases has no other structure of this formula, so none was compared.", "In a crystal of molecules, the gap in r²SCAN+rVV10 was typically 35 to 45% narrower than by G₀W₀ in our tests."], "structure": {"cell": {"a": 6.029, "b": 13.215, "c": 8.597, "beta": 93.75}, "sites": [["C", "2a", -0.0085, 0, 0.2875], ["C", "2a", 0.109, 0.3688, 0.536], ["C", "2a", 0.0962, 0.8217, 0.4514], ["C", "2a", 0.1456, 0.7256, 0.5416], ["C", "2a", 0.1615, 0.4573, 0.6179], ["C", "2a", 0.1668, 0.6039, 0.1051], ["C", "2a", 0.1954, 0.9528, 0.272], ["C", "2a", 0.2468, 0.8639, 0.3532], ["C", "2a", 0.3, 0.8832, 0.7831], ["C", "2a", 0.306, 0.0385, 0.654], ["C", "2a", 0.3157, 0.3414, 0.9619], ["C", "2a", 0.3404, 0.6443, 1.0039], ["C", "2a", 0.3357, 0.3013, 0.1273], ["C", "2a", 0.4177, 0.7817, 0.8156], ["H", "2a", 0.075, 0.5426, 0.0449], ["H", "2a", 0.047, 0.5703, 0.7732], ["H", "2a", 0.0258, 0.7145, 0.6301], ["H", "2a", 0.1297, 0.6598, 0.4642], ["H", "2a", 0.0487, 0.6619, 0.1357], ["H", "2a", 0.1256, 0.7539, 0.9269], ["H", "2a", 0.1421, 0.3598, 0.9314], ["H", "2a", 0.1406, 0.0228, 0.6014], ["H", "2a", 0.2285, 0.336, 0.4616], ["H", "2a", 0.249, 0.5709, 0.2098], ["H", "2a", 0.279, 0.1595, 0.0937], ["H", "2a", 0.2976, 0.0854, 0.7576], ["H", "2a", 0.2744, 0.3581, 0.2055], ["H", "2a", 0.3216, 0.4933, 0.6076], ["H", "2a", 0.3148, 0.9859, 0.1978], ["H", "2a", 0.4079, 0.8285, 0.3441], ["H", "2a", 0.3698, 0.2855, 0.8789], ["H", "2a", 0.4135, 0.4104, 0.9507], ["H", "2a", 0.4082, 0.0733, 0.5692], ["O", "2a", 0.1198, 0.9029, 0.8294], ["O", "2a", 0.2009, 0.2147, 0.1451], ["O", "2a", 0.4155, 0.9444, 0.6971], ["O", "2a", 0.4791, 0.1001, 0.004], ["N", "2a", 0.2865, 0.7303, 0.9264], ["S", "2a", 0.427, 0.7108, 0.6303]], "relaxed_in": "r²SCAN+rVV10", "before_relaxation": {"source": "a measured one from the Crystallography Open Database", "space_group": "P2_1", "cell": {"a": 6.111, "b": 13.323, "c": 8.871, "beta": 93.25}, "sites": [["C", "2a", 0.0012, 0, 0.2884], ["C", "2a", 0.0985, 0.3741, 0.5346], ["C", "2a", 0.1023, 0.8276, 0.4563], ["C", "2a", 0.1504, 0.733, 0.5473], ["C", "2a", 0.1509, 0.4601, 0.6185], ["C", "2a", 0.1648, 0.6187, 0.0976], ["C", "2a", 0.2, 0.9537, 0.2762], ["C", "2a", 0.2507, 0.8673, 0.3586], ["C", "2a", 0.2992, 0.8925, 0.7813], ["C", "2a", 0.3148, 0.0484, 0.6564], ["C", "2a", 0.328, 0.3517, 0.9718], ["C", "2a", 0.336, 0.6552, 0.996], ["C", "2a", 0.344, 0.3104, 0.132], ["C", "2a", 0.4141, 0.7907, 0.8108], ["H", "2a", 0.0287, 0.6048, 0.0375], ["H", "2a", 0.0322, 0.5595, 0.7673], ["H", "2a", 0.0464, 0.7297, 0.6287], ["H", "2a", 0.1205, 0.6745, 0.4804], ["H", "2a", 0.1379, 0.6702, 0.1732], ["H", "2a", 0.1547, 0.7664, 0.9352], ["H", "2a", 0.1739, 0.3636, 0.9405], ["H", "2a", 0.1761, 0.0364, 0.5983], ["H", "2a", 0.2025, 0.347, 0.4701], ["H", "2a", 0.2161, 0.557, 0.1486], ["H", "2a", 0.2517, 0.1789, 0.0922], ["H", "2a", 0.2864, 0.0858, 0.7484], ["H", "2a", 0.2865, 0.3638, 0.1984], ["H", "2a", 0.29, 0.4911, 0.6118], ["H", "2a", 0.3033, 0.9808, 0.2113], ["H", "2a", 0.3876, 0.8351, 0.3483], ["H", "2a", 0.3905, 0.303, 0.9034], ["H", "2a", 0.4094, 0.4149, 0.9684], ["H", "2a", 0.4128, 0.0874, 0.5953], ["O", "2a", 0.1239, 0.9119, 0.824], ["O", "2a", 0.2101, 0.2251, 0.1482], ["O", "2a", 0.417, 0.9528, 0.697], ["O", "2a", 0.4884, 0.1124, 0.01], ["N", "2a", 0.2826, 0.7395, 0.9187], ["S", "2a", 0.4272, 0.7202, 0.6328]]}}, "values": {"formation_energy_eV_per_atom": -0.279, "energy_above_hull_meV_per_atom": 162, "cohesive_energy_eV_per_atom": 4.68, "band_gap_eV": 3.87, "gap_is_direct": false, "least_direct_gap_eV": 3.89, "density_g_per_cm3": 1.44, "volume_Å3_per_atom": 8.76, "magnetic_order": "none", "covalent_groups_of_non_metals_per_formula_unit": {"C14H19NO4S": 1}, "dimensions_of_bonding": 0, "is_polar": true, "nearest_neighbours_Å": {"H–O": 0.99, "H–N": 1.02, "C–H": 1.08, "C–O": 1.21, "C–N": 1.35, "C–C": 1.39, "C–S": 1.82}, "neighbours": {"C1, C2, C5, C7 and C8": "1 H at 1.08 to 1.09 Å and 2 C at 1.39 to 1.40 Å (C–C–C 120 to 121°)", "C3": "3 C (2 at 1.40 and 1 at 1.51 Å)", "C4": "2 H at 1.09 and 1.10 Å (106° apart), 1 C at 1.51 Å and 1 S at 1.82 Å (C–C–S 117°)", "C6 and C11": "3 H at 1.09 Å and 1 C at 1.50 to 1.52 Å", "C9": "2 O at 1.21 and 1.32 Å (125° apart) and 1 C at 1.53 Å", "C10": "3 H at 1.09 Å and 1 O at 1.44 Å", "C12": "1 O at 1.24 Å, 1 N at 1.35 Å and 1 C at 1.50 Å", "C13": "1 H at 1.09 Å, 1 O at 1.42 Å and 2 C at 1.52 and 1.56 Å", "C14": "1 N at 1.45 Å, 2 C at 1.53 and 1.56 Å and 1 S at 1.85 Å", "H1, H2, H3, H4, H5, H7, H8, H9, H10, H12, H13, H14, H15, H16, H17, H18 and H19": "1 C at 1.08 to 1.10 Å", "H6": "1 N at 1.02 Å, facing 1 O at 2.09 Å (N–H···O 143°)", "H11": "1 O at 0.99 Å, facing 1 O at 1.67 Å (O–H···O 159°)", "O1 and O4": "1 C at 1.21 to 1.24 Å", "O2": "1 H at 0.99 Å and 1 C at 1.42 Å", "O3": "2 C at 1.32 and 1.44 Å (115° apart)", "N": "1 H at 1.02 Å and 2 C at 1.35 and 1.45 Å (C–N–C 127°)", "S": "2 C at 1.82 and 1.85 Å (103° apart)"}, "lowest_mixture_of_other_formulas": [{"formula": "C", "share_of_atoms": 0.314}, {"formula": "H2O", "space_group": "R-3", "share_of_atoms": 0.308, "formation_energy_eV_per_atom": -1.067, "structure_is_from": "the Materials Project"}, {"formula": "CH4", "space_group": "I-43m", "share_of_atoms": 0.224, "formation_energy_eV_per_atom": -0.258, "structure_is_from": "the Materials Project"}, {"formula": "(NH4)2S", "space_group": "Fm-3m", "share_of_atoms": 0.106, "formation_energy_eV_per_atom": -0.377, "structure_is_from": "OQMD"}, {"formula": "(NH4)2S5", "space_group": "P2_1/c", "share_of_atoms": 0.048, "formation_energy_eV_per_atom": -0.3, "structure_is_from": "the Materials Project"}], "energy_above_that_mixture_meV_per_atom": 162}, "measured": ["Measured at 193 K: a = 6.111 Å, b = 13.323 Å, c = 8.871 Å and β = 93.25° (Kawulka et al., Biochemistry, 2004; COD 1506795). The relaxed volume is 5.2% smaller. In the measured cell, the relaxed fractional coordinates put every atom but H within 0.13 Å of its measured place, and every H within 0.78 Å. A measured place of H is often rough, above all where it was found with X-rays, which hardly see H and put it too near the atom that it is bonded to."], "notes_on_the_results": {"notes": ["DFT reaches this structure both by itself and after a learned potential has taken the relaxation's first steps. No distortion of lower symmetry was looked for, except any that an order of spins or orbitals brings, so the crystal may be unstable against one.", "Its volume ends 5% smaller than in the measured structure from which it began. The calculation leaves out thermal and zero-point expansion.", "The strongest bonds, judged by their lengths, form separate C₁₄H₁₉O₄NS groups, and the shortest contact between those is H–O at 2.09 Å. Between atoms other than H it is O–N at 2.97 Å.", "No moments survive from a start with parallel spins.", "The band gap is indirect, from a point near k = (0.4, 0, 0) to the zone-boundary point k = (0.5, 0, −0.5). The least direct gap lies at a point near k = (0.42, 0, 0.41). Here k is in the reciprocal axes of the conventional cell."]}, "run_times": {"relaxation_and_ground_state": ["The learned potential PET-MAD, first guess at the structure, which DFT may not use (78 atoms): 91 s on 4 vCPUs (AMD EPYC).", "r²SCAN+rVV10 single point, 2 runs (78 atoms, 12 k-points, spin-polarised): 24 to 42 s each on 16 vCPUs.", "r²SCAN+rVV10 relaxation, 4 runs (78 atoms): from 26 s (60 k-points, 2 steps) to 82 s (12 k-points, 14 steps) on 16 vCPUs, summing to 3.5 min.", "r²SCAN+rVV10 single point with band energies, 3 runs (78 atoms, 18 k-points): from 17 s (bands at 20 k-points) to 43 s (bands at 47 k-points) on 16 vCPUs, summing to 80 s.", "Together these used 1.7 vCPU-hours."]}}